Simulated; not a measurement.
{"title": "Selective deposition: H₂ [hydrogen] on what Mo(NtBu)₂(NMe₂)₂ [bis(tert-butylimido)bis(dimethylamido)molybdenum] leaves on amorphous MoO₃ with 4.1 OH per nm² (a model of molybdenum's native oxide)", "notation": "A star marks what is bound to the surface. NtBu is tert-butylimido and NMe₂ is dimethylamido. Where an atom is called the face's, it may be the fragment's.", "series": [{"series": "Selective deposition: H₂ [hydrogen] on what Mo(NtBu)₂(NMe₂)₂ [bis(tert-butylimido)bis(dimethylamido)molybdenum] leaves on each surface", "what_changes": "the surface"}, {"series": "Selective deposition: H₂ [hydrogen] on what each precursor leaves on amorphous MoO₃ with 4.1 OH per nm² (a model of molybdenum's native oxide)", "what_changes": "the precursor"}, {"series": "Selective deposition: each co-reactant on what Mo(NtBu)₂(NMe₂)₂ [bis(tert-butylimido)bis(dimethylamido)molybdenum] leaves on amorphous MoO₃ with 4.1 OH per nm² (a model of molybdenum's native oxide)", "what_changes": "the co-reactant"}], "method": {"slab": "The slab is a free film of fixed area, which a learned potential quenched from the melt, gave three split water molecules on top, and annealed. r²SCAN+rVV10 then relaxed it, and found no lower form in three anneals of 2 ps from 600 K. Its lower part is held, and its back is bare. It carries the product of the fastest first reaction that was found, O–H* + Mo(NtBu)₂(NMe₂)₂ → O–Mo(NtBu)₂(NMe₂)* + HNMe₂. For this record DFT relaxed all but the 43 held atoms of the slab's 142 (Mo₂₅C₁₀H₂₉N₃O₇₅), in a periodic cell of 13.00 by 13.00 Å at 120° (1.46 nm²) that is 32.5 Å high.", "dft": "Plane-wave PAW DFT, with a cutoff of 540 eV (around which the plane waves fade out), the Γ point alone, Gaussian smearing of 0.01 eV and a dipole correction. Each gas is one molecule in a box, at the same cutoff. Structures were converged on r²SCAN+rVV10's own forces, to 0.03 eV/Å unless a doubt says otherwise, by our optimiser, in which a learned potential only chooses the next point. Each energy is then a single point with a search for lower electronic states, magnetic ones included. The values in HSE06-D3(BJ), optB88-vdW and rev-vdW-DF2 are such single points on r²SCAN+rVV10's structures, and not those methods' own minima or saddles. ωB97M-V was run only where r²SCAN+rVV10 gives the slab a gap of over 1.2 eV in all the states concerned.", "search_for_poses": "The bound state is the lowest unreacted one that the searches for reactions met, so only places near the reacting sites were tried.", "search_for_reactions": "The sorts of reaction were chosen by rule, from the molecule's groups and the face's sites. Each was searched with the potential PET-MAD (PET-MAD-S 1.6, learned from r²SCAN without spin), with D3(BJ) added, from many docked starts at a few sites of each kind, by climbing from half-made bonds and by driving them. A second search with a learned potential proposed further paths. DFT followed the likeliest paths of the likeliest sorts, going by their tops and by how firmly their products are held. A product is its own path's, where one was joined, and a lower one may lie at another site. No barrier was searched for between the gas, the bound state and a path's own start. A lower path, or another reaction altogether, may exist.", "warnings": "The optimiser's points go through the program's interface for dynamics, which can warn of a trajectory's energy whenever the search jumps to an unrelated structure. A real change of electronic state at a given structure shows against its single point, and is then listed as a doubt.", "states": "All of these are r²SCAN+rVV10's, unless a key names another method. An atom's number is its place in the cell, and a bonded neighbour is any atom within about 1.3 times the sum of the covalent radii, which at a saddle can be a mere contact. Energies count from the surface before the step, with any arriving gas far away. An imaginary wavenumber is from DFT's curvature along a direction that the optimiser's model gave, so its size is a lower limit. A slab's gap and edges are those of the whole thin slab at its k-points, surface states and underside included, so they aren't the material's own. Where a molecule has no bound empty level, its LUMO is a state of its box. The dipole is the whole cell's, and is positive where its positive end is on top. Positions are those of the molecule and the atoms that hold it, with the vacuum along +z."}, "known_errors": ["This method's transition states missed our check against measurements: r²SCAN+rVV10 put 18 of 19, mostly of small molecules on silicon and metals, lower against the gas than experiments do, and was off by 0.38 eV on average (76% of their mean size, or 3.7 decades in a rate at 250 °C), and rev-vdW-DF2 by 0.30 eV (59%). A second check judged r²SCAN+rVV10's mean errors by pass marks that we fixed beforehand. Its measurements are mostly of small molecules, and its desorptions mostly of weakly bound ones, near 200 K. The 55 free-energy barriers to desorption from metals were 22% off, mostly too high, which passes, but is no better than guessing one value for all (rev-vdW-DF2 was 30% off, mostly too low, and misses). Without Au and Ag r²SCAN+rVV10's error is 32%, which would miss. The 31 on bare oxides and graphite were 18% off, which passes (rev-vdW-DF2 was 29% off, and misses). The 20 prefactors of desorption were 1.5 decades off, mostly too high, which only just passes, but is no better than guessing one value for all. The 16 free-energy barriers to a first reaction on metals were 26% off, mostly too low, which misses (rev-vdW-DF2 was 26% off, mostly too low, and misses). The 14 free-energy barriers to a layer's decomposition on metals were 51% off, mostly too high, which misses, and is no better than guessing one value for all (rev-vdW-DF2 was 50% off, and misses). The worst was four times too high, in a perfect layer that left its fragments no free site, and 3 more layers gave no value. The 10 chances that a precursor reacts at a collision were 4.2 decades off, too high in 8, which misses, and is no better than guessing one value for all (rev-vdW-DF2 was 4.0 decades off, too high in 8, and misses). About half of those references are our estimates from the dose that saturates a face, whereas the calculation is for its best site. The 12 chances that H₂ or CH₄ reacts at a collision with a metal were 1.6 decades off, too high in 12, which passes (rev-vdW-DF2 was 1.0 decades off, too high in 10, and passes). The 43 full layers' densities were 27% off, which misses. On metals the outcome was right for 42 of 43 molecules that react on heating, and 18 of 27 that leave whole, which misses. Another 5 of its slowest cases hadn't ended. No rate was checked for a precursor of Mo, Ru or Hf, on a native oxide, or for any precursor on a layer.", "In r²SCAN+rVV10, 39 bound states moved by 0.02 eV on average (1% of the binding), and by 0.2 eV at most. The tops of 34 fastest reactions moved by 0.11 eV (11% of the barrier): four were lower by 0.1 to 0.5 eV, and three were higher, the worst by 0.8 and 1.2 eV. Once a slower reaction's top fell by 0.5 eV, which made it the fastest. Both searches share their potentials and their rules for sites, so they can miss the same path.", "Outside the rates, energies are electronic ones, extrapolated to no smearing, with no zero-point, thermal or entropy terms and no spin–orbit coupling. They hold for this slab and coverage, and the slab's size wasn't varied for this case.", "The face is one ideal slab, without steps, defects or impurities other than any that its description names, and it carries one such molecule in each cell.", "These are calculated steps on ideal slabs, and no forecast of whether or where a film grows, even where the methods agree. A rule that we built on such steps called 22 of 50 published cases of selective deposition rightly (44%), where always saying “no selectivity” gets 25."], "doubts": ["This is one patch of 1.5 nm² of one glass, whose sites differ from each other and from other patches'. It has a hollow about 5 Å deep. All of its Mo is Mo(VI), where a real native oxide has lower oxides and the metal beneath it, which can take or give electrons.", "Some of these results are doubtful; see the notes after them."], "binding": {"value": {"quantity": "adsorption energy, which is negative where it binds. With its sign turned it's the barrier to desorption, if none lies in the way of adsorption", "eV": {"r²SCAN+rVV10": -0.1, "HSE06-D3(BJ)": -0.12, "optB88-vdW": -0.14, "rev-vdW-DF2": -0.1}, "agreement": "The slab's 4 methods with dispersion agree on the sign, and span 0.04 eV, or 40% of r²SCAN+rVV10's value."}, "held_by": "no bond or hydrogen bond, going by distances", "shortest_distances_Å": {"its H to the face's O": 2.58}, "states": {"the surface alone": {"bonded_neighbours_Å": {"O43": "Mo77 1.71", "Mo105": "N110 1.74, N124 1.75, N135 1.93, O10 2.00"}, "bader_charges_e": {"O43": -0.88, "Mo105": 2.28}, "gap_eV": {"r²SCAN+rVV10": 0.62, "HSE06-D3(BJ)": 1.35}, "band_edges_from_the_vacuum_eV": {"r²SCAN+rVV10": {"highest_filled": -5.65, "lowest_empty": -5.03}, "HSE06-D3(BJ)": {"highest_filled": -6.2, "lowest_empty": -4.84}}, "dipole_e_Å": 1.12}, "the free molecule": {"bonded_neighbours_Å": {"H143": "H144 0.74", "H144": "H143 0.74"}, "bader_charges_e": {"H143": 0.0, "H144": 0.0}, "homo_lumo_gap_eV": {"r²SCAN+rVV10": 10.91, "HSE06-D3(BJ)": 11.49}}, "the bound molecule": {"bonded_neighbours_Å": {"O43": "Mo77 1.71", "Mo105": "N110 1.74, N124 1.75, N135 1.94, O10 2.00", "H143": "H144 0.74", "H144": "H143 0.74"}, "bader_charges_e": {"O43": -0.88, "Mo105": 2.28, "H143": -0.01, "H144": 0.01, "sum over the atoms from the gas": 0.0}, "gap_eV": {"r²SCAN+rVV10": 0.61, "HSE06-D3(BJ)": 1.33}, "dipole_e_Å": 1.13}}, "vibrations": {"method": "r²SCAN+rVV10, harmonic, with imaginary wavenumbers written as negative", "moving_atoms": "H2", "zero_point_energy_less_the_reactants_eV": 0.06, "wavenumbers_per_cm": [4378, 241, 233, 184, 165, 131]}, "positions_Å": "O10 -3.93 12.00 17.58; O43 -6.43 14.47 15.51; Mo77 -7.03 13.50 14.23; Mo105 -2.84 13.20 18.75; N110 -3.09 14.88 18.37; N124 -3.24 12.80 20.41; N135 -0.96 12.85 18.46; H143 -6.57 13.42 18.61; H144 -6.32 13.75 17.99"}, "notes_on_the_binding": ["HSE06-D3(BJ)'s values are less sure, since the program warned of the surface alone and the bound molecule (dispersion reference change)."], "reactions": [{"sort": "transfer of its hydrogen to the fragment's NMe₂", "equation": "Mo(NtBu)₂(NMe₂)* + H₂ → MoH(NtBu)₂* + HNMe₂", "outcome": "DFT joined no sound path from the reactants to the product. Nor did it find a saddle near the proposed top.", "doubts": ["Some of these results are doubtful; see the notes after them."], "values": [{"quantity": "barrier, from the bound molecule to the constrained top", "eV": {"r²SCAN+rVV10": 1.03, "HSE06-D3(BJ)": 1.02, "rev-vdW-DF2": 1.09}}, {"quantity": "energy of the constrained top, from the reactants apart", "eV": {"r²SCAN+rVV10": 0.93, "optB88-vdW": 0.97, "rev-vdW-DF2": 0.99}}, {"quantity": "reaction energy with the by-product in the gas, from the reactants apart", "eV": {"r²SCAN+rVV10": 0.87, "HSE06-D3(BJ)": 0.58, "optB88-vdW": 1.1, "rev-vdW-DF2": 1.03}, "agreement": "The slab's 4 methods with dispersion agree on the sign, and span 0.52 eV, or 60% of r²SCAN+rVV10's value."}], "notes": ["HSE06-D3(BJ)'s values are less sure, since the program warned of the surface before the step, the surface after the step and the constrained top (dispersion reference change)."], "states": [{"state": "the constrained top", "lengths_Å": {"H144–N135": 1.57, "Mo105–H143": 1.96, "H143–H144": 0.89, "Mo105–N135": 2.04}, "bonded_neighbours_Å": {"Mo105": "N110 1.75, N124 1.75, N135 2.04, H144 1.85, H143 1.96, O10 2.05", "N135": "C134 1.45, C136 1.45, Mo105 2.04", "H143": "H144 0.89, Mo105 1.96", "H144": "H143 0.89, Mo105 1.85"}, "bader_charges_e": {"Mo105": 2.26, "N135": -1.18, "H143": -0.2, "H144": 0.17}, "gap_eV": {"r²SCAN+rVV10": 0.49, "HSE06-D3(BJ)": 1.19}, "dipole_e_Å": 1.27}, {"state": "the surface after the step", "is": "a minimum", "lengths_Å": {"Mo105–H143": 1.69}, "bonded_neighbours_Å": {"Mo105": "H143 1.69, N110 1.73, N124 1.74, O10 2.21, O43 2.21", "H143": "Mo105 1.69"}, "bader_charges_e": {"Mo105": 2.1, "H143": -0.27}, "gap_eV": {"r²SCAN+rVV10": 0.48, "HSE06-D3(BJ)": 1.2}, "band_edges_from_the_vacuum_eV": {"r²SCAN+rVV10": {"highest_filled": -6.03, "lowest_empty": -5.55}, "HSE06-D3(BJ)": {"highest_filled": -6.58, "lowest_empty": -5.38}}, "dipole_e_Å": 0.64, "other_bonds_since_the_reactants": "O43–Mo105 formed"}], "positions_Å": {"the constrained top": "O10 -3.90 12.07 17.52; Mo105 -3.26 13.38 18.97; N110 -3.61 14.97 18.33; N124 -4.50 12.81 20.07; C134 -0.22 13.61 18.19; N135 -1.34 12.79 18.63; C136 -0.99 11.39 18.80; H137 -0.55 14.64 18.02; H138 0.19 13.22 17.25; H139 0.60 13.61 18.93; H140 -1.87 10.80 19.10; H141 -0.21 11.25 19.57; H142 -0.62 10.97 17.86; H143 -2.20 14.12 20.43; H144 -1.70 13.59 19.93", "the surface after the step": "O10 -4.42 12.30 17.37; O43 -6.28 14.10 15.83; Mo105 -5.49 14.15 17.90; N110 -5.25 15.86 18.06; N124 -6.61 13.59 19.10; H143 -4.21 14.00 18.99"}, "notes_on_the_results": {"doubts": ["Its top is no saddle, but a structure on the way that stands in for one, so it's rough."]}}, {"sort": "transfer of its hydrogen to the fragment's NtBu", "equation": "Mo(NtBu)₂(NMe₂)* + H₂ → MoH(NtBu)(NHtBu)(NMe₂)*", "outcome": "DFT joined no sound path from the reactants to the product. Nor did it find a saddle near the proposed top.", "doubts": ["Some of these results are doubtful; see the notes after them."], "values": [{"quantity": "barrier, from the bound molecule to the constrained top", "eV": {"HSE06-D3(BJ)": 1.23, "optB88-vdW": 1.31, "rev-vdW-DF2": 1.27}}, {"quantity": "energy of the constrained top, from the reactants apart", "eV": {"optB88-vdW": 1.17, "rev-vdW-DF2": 1.17}}, {"quantity": "reaction energy with all the products on the surface, from the reactants apart", "eV": {"r²SCAN+rVV10": -0.44, "HSE06-D3(BJ)": -0.46, "optB88-vdW": -0.35, "rev-vdW-DF2": -0.3}, "agreement": "The slab's 4 methods with dispersion agree on the sign, and span 0.16 eV, or 36% of r²SCAN+rVV10's value."}], "notes": ["HSE06-D3(BJ)'s values are less sure, since the program warned of the surface before the step, the adsorbed complex, the surface after the step and the constrained top (dispersion reference change)."], "states": [{"state": "the constrained top", "lengths_Å": {"H144–N124": 1.35, "Mo105–H143": 1.94}, "bonded_neighbours_Å": {"Mo105": "N110 1.74, N124 1.82, N135 1.96, H144 1.80, H143 1.94, O10 2.09", "N124": "H144 1.35, C121 1.45, Mo105 1.82", "H143": "H144 1.00, Mo105 1.94", "H144": "H143 1.00, N124 1.35, Mo105 1.80"}, "bader_charges_e": {"Mo105": 2.25, "N124": -1.17, "H143": -0.29, "H144": 0.25}, "gap_eV": {"r²SCAN+rVV10": 0.62, "HSE06-D3(BJ)": 1.28}, "dipole_e_Å": 1.29}, {"state": "the surface after the step", "is": "a minimum", "energy_eV": -0.44, "lengths_Å": {"H144–N124": 1.02, "Mo105–H143": 1.69, "H143–H144": 3.02}, "bonded_neighbours_Å": {"Mo105": "H143 1.69, N110 1.69, N135 1.96, N124 1.96, O10 2.18", "N124": "H144 1.02, C121 1.46, Mo105 1.96", "H143": "Mo105 1.69", "H144": "N124 1.02"}, "bader_charges_e": {"Mo105": 2.18, "N124": -1.14, "H143": -0.29, "H144": 0.38, "sum over the atoms from the gas": 0.08}, "gap_eV": {"r²SCAN+rVV10": 0.52, "HSE06-D3(BJ)": 1.21}, "band_edges_from_the_vacuum_eV": {"r²SCAN+rVV10": {"highest_filled": -5.46, "lowest_empty": -4.94}, "HSE06-D3(BJ)": {"highest_filled": -5.95, "lowest_empty": -4.74}}, "dipole_e_Å": 1.19}], "notes_on_the_results": {"doubts": ["Its top is no saddle, but a structure on the way that stands in for one, so it's rough."]}}], "rates": {"about": "Rates are by transition-state theory, from each named method's energies on r²SCAN+rVV10's structures, with a value for each temperature. The spread is the range of the methods' logarithms. rev-vdW-DF2 and optB88-vdW are close kin, so their agreement shows little. Gases are ideal, with their translation, rigid rotation, symmetry number and spin. Calculated vibrations are r²SCAN+rVV10's harmonic ones, of the whole molecule and of the surface's light atoms that it engages. A small imaginary one counts as real, and any under 50 cm⁻¹ is raised to that. Estimated vibrations come from a rule of ours, which turns a gas's rigid motions into soft vibrations and is fitted to calculated ones, so their prefactors are only typical ones. On 919 calculated states, most of them outside that fit, it misses the free energy's thermal part by 12% on average (about 13-fold in a rate at 280 °C), and by far more with bulky ligands, so it's shifted to match a like calculated state where there is one. Where H₂ meets a precursor's fragment, the estimate for a top or an added product is instead the median of the like calculated ones, which misses those by 7% on average. Every site is taken to cover 0.2 nm², to match the calculated one, to ignore its neighbours and to trap each molecule that strikes it while it's empty. Desorption follows from that by detailed balance. “At once” marks a constant over kT/h, about 10¹³ s⁻¹, where this theory fails and no spread is given. A reaction's rate is how fast an unreacted site is converted for good, if that were its only reaction. A product can fall back until its by-product leaves, or until a further step uses it up, which is assumed to take a second. Only the time that a site spends unreacted is counted, so a rate can exceed that step's. The rate includes the wait for a molecule, so it can't exceed the collisions, and methods that all reach that limit may still differ on the barrier. Tunnelling, other conformers and a weakly bound molecule's free gliding are left out, so the spread isn't the whole error. These are single steps on an ideal face, and not rates of growth.", "celsius": [150, 250, 350, 450], "gas_pressure_Pa": 10, "log10_collisions_with_a_site_per_second": [5.3, 5.2, 5.2, 5.1], "the_whole_molecule": {"vibrations": "calculated", "entropy_of_adsorption_J_per_mol_K_at_250_C_and_1_bar": -77, "desorption": {"log10_prefactor_per_second_at_250_C": 13.0, "arrhenius_activation_energy_eV_at_250_C": {"r²SCAN+rVV10": 0.01, "rev-vdW-DF2": 0.01, "optB88-vdW": 0.05, "HSE06-D3(BJ)": 0.02}, "log10_rate_constant_per_second": {"r²SCAN+rVV10": [12.9, 12.9, 12.9, 12.9], "rev-vdW-DF2": [12.9, 12.9, 12.9, 12.9], "optB88-vdW": [12.4, 12.5, 12.6, 12.6], "HSE06-D3(BJ)": [12.7, 12.8, 12.8, 12.8], "spread": [0.5, 0.4, 0.3, 0.3]}}, "log10_share_of_sites_taken_if_it_did_not_react": {"r²SCAN+rVV10": [-7.6, -7.7, -7.8, -7.8], "rev-vdW-DF2": [-7.6, -7.7, -7.7, -7.8], "optB88-vdW": [-7.1, -7.3, -7.4, -7.5], "HSE06-D3(BJ)": [-7.5, -7.6, -7.6, -7.7], "spread": [0.5, 0.4, 0.4, 0.3]}}, "reactions": [{"equation": "Mo(NtBu)₂(NMe₂)* + H₂ → MoH(NtBu)₂* + HNMe₂", "note": "A constrained structure stands in for its transition state, so its rate is rough.", "vibrations": "calculated and estimated", "over_its_transition_state_from_the_bound_molecule": {"log10_prefactor_per_second_at_250_C": 10.6, "arrhenius_activation_energy_eV_at_250_C": {"r²SCAN+rVV10": 1.01, "rev-vdW-DF2": 1.07, "optB88-vdW": 1.09, "HSE06-D3(BJ)": 0.99}, "log10_rate_constant_per_second": {"r²SCAN+rVV10": [-1.4, 2.4, 3.5], "rev-vdW-DF2": [-2.1, 0.3, 1.9, 3.1], "optB88-vdW": [-2.4, 0.1, 1.7, 3.0], "HSE06-D3(BJ)": [-1.3, 2.5, 3.6]}}, "log10_chance_that_a_colliding_molecule_reacts_before_it_leaves": {"r²SCAN+rVV10": [-14.3, -12.1, -10.5, -9.4], "rev-vdW-DF2": [-15.0, -12.6, -11.0, -9.8], "optB88-vdW": [-14.8, -12.5, -10.8, -9.7], "HSE06-D3(BJ)": [-14.0, -11.8, -10.3, -9.2], "spread": [0.8, 0.7, 0.6]}, "log10_rate_per_site_per_second_if_it_were_the_only_reaction": {"r²SCAN+rVV10": [-9.1, -6.9, -5.3, -4.2], "rev-vdW-DF2": [-9.7, -7.4, -5.8, -4.6], "optB88-vdW": [-9.6, -7.3, -5.7, -4.5], "HSE06-D3(BJ)": [-6.6, -5.1, -4.0]}}, {"equation": "Mo(NtBu)₂(NMe₂)* + H₂ → MoH(NtBu)(NHtBu)(NMe₂)*", "note": "A constrained structure stands in for its transition state, so its rate is rough. By r²SCAN+rVV10 at 350 °C its product mostly falls back, so its rate rests on the assumed further step, and would be higher if that is quicker.", "vibrations": "calculated and estimated", "over_its_transition_state_from_the_bound_molecule": {"log10_prefactor_per_second_at_250_C": 10.6, "log10_rate_constant_per_second": {"rev-vdW-DF2": [-4.2, -1.4, 0.5, 1.9], "optB88-vdW": [-4.8, -1.8, 0.2, 1.6], "HSE06-D3(BJ)": [-3.8, 0.8]}}, "log10_rate_per_site_per_second_if_it_were_the_only_reaction": {"rev-vdW-DF2": [-11.9, -9.4, -9.3, -9.5], "optB88-vdW": [-11.9, -9.3, -8.9, -9.2], "HSE06-D3(BJ)": [-11.2, -8.0, -8.4]}}]}, "notes_on_the_results": {"doubts": ["The fragment is taken as given. By r²SCAN+rVV10 at 250 °C and 10 Pa it forms at 10^4.1 s⁻¹ for each site.", "D3's coefficients for Mo switch near these structures, by a step of about 0.18 eV for each such atom, so HSE06-D3(BJ)'s values are less sure."]}, "run_times": ["r²SCAN+rVV10 relaxation, with the learned potential PET-MAD choosing the steps, 14 runs (134 to 144 atoms): 223 to 1,750 s each on 16 vCPUs (AMD EPYC, Intel Xeon).", "r²SCAN+rVV10 single point, with a search for lower electronic states, 12 runs (134 to 144 atoms): 184 to 496 s each on 16 vCPUs (AMD EPYC, Intel Xeon).", "r²SCAN+rVV10 relaxation of a molecule in the DFT code, with the learned potential PET-MAD choosing the steps, 2 runs (2 to 10 atoms): 13 to 77 s each on 8 vCPUs (AMD EPYC, Intel Xeon).", "r²SCAN+rVV10 single point of a molecule in the DFT code, with a search for lower electronic states, 2 runs (2 to 10 atoms): 18 to 74 s each on 8 vCPUs (AMD EPYC, Intel Xeon).", "search for the step's paths with the learned potential PET-MAD and D3(BJ), 2 runs (144 atoms): 2,954 to 4,936 s each on 16 vCPUs (AMD EPYC).", "first guesses at the step's saddles with the learned potential PET-MAD and D3(BJ), 2 runs (144 atoms): 460 s each on 16 vCPUs (Intel Xeon).", "searches for saddles and their ends with a learned potential, and not DFT, 6 runs (144 atoms): 22 to 126 s each on one shared H100.", "turning groups about their bonds, with no energies, 2 runs: 3 s each on 4 vCPUs (AMD EPYC).", "checks of the proposed structures with the learned potential PET-MAD and D3(BJ), 2 runs (144 atoms): 410 to 434 s each on 8 vCPUs (AMD EPYC).", "r²SCAN+rVV10 search for saddles and their ends in the DFT code, with the learned potential PET-MAD choosing the steps, 2 runs (144 atoms): 7,286 to 7,571 s each on 32 vCPUs (AMD EPYC, Intel Xeon).", "search for the lowest product with the learned potential PET-MAD and D3(BJ), 2 runs (144 atoms): 722 to 1,112 s each on 16 vCPUs (AMD EPYC, Intel Xeon).", "r²SCAN+rVV10 search near a path's top in the DFT code, with the learned potential PET-MAD choosing the steps, 2 runs (144 atoms): 794 to 3,203 s each on 16 vCPUs (AMD EPYC, Intel Xeon).", "rev-vdW-DF2 single point, with a search for lower electronic states, 6 runs (134 to 144 atoms): 57 to 287 s each on 16 vCPUs (AMD EPYC, Intel Xeon).", "optB88-vdW single point, with a search for lower electronic states, 6 runs (134 to 144 atoms): 86 to 169 s each on 16 vCPUs (AMD EPYC, Intel Xeon).", "HSE06-D3(BJ) single point, with a search for lower electronic states, 6 runs (134 to 144 atoms): 569 to 2,059 s each on 16 vCPUs (AMD EPYC, Intel Xeon).", "anneals by molecular dynamics, and relaxations with a learned potential, and not DFT, 2 runs (134 to 144 atoms): 45 to 55 s each on one shared H100.", "rev-vdW-DF2 single point of a molecule in the DFT code, with a search for lower electronic states, 2 runs (2 to 10 atoms): 10 to 17 s each on 8 vCPUs (AMD EPYC).", "optB88-vdW single point of a molecule in the DFT code, with a search for lower electronic states, 2 runs (2 to 10 atoms): 10 to 19 s each on 8 vCPUs (AMD EPYC).", "HSE06-D3(BJ) single point of a molecule in the DFT code, with a search for lower electronic states, 2 runs (2 to 10 atoms): 9 to 18 s each on 8 vCPUs (AMD EPYC).", "r²SCAN+rVV10 force constants by finite differences in the DFT code, 3 runs (134 to 144 atoms): 338 to 2,629 s each on 16 vCPUs (Intel Xeon).", "r²SCAN+rVV10 force constants by finite differences in the DFT code, 2 runs (2 to 10 atoms): 25 to 219 s each on 8 vCPUs (AMD EPYC)."]}